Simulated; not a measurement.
{"step": "TiF3* → TiF2* + F*", "face": "Al₃Ti(110)", "about": "Part of a network of reactions for the thermal atomic layer deposition of Al3Ti on itself. The slab was cut from the crystal at rev-vdW-DF2's lattice (a = 3.833, c = 8.610 Å), and is 8.1 Å thick, with its lowest 57% of atoms held and Al outermost. In rev-vdW-DF2 it had the lowest surface energy of 23 endings of 9 low-index faces that aren't polar, each in its smallest cell, at chemical potentials midway between those of the film's equilibria with its two neighbouring solids. In rev-vdW-DF2's tests of this slab with Cl, CO and an adatom, a finer k-mesh than the energies' moved an energy of adsorption by up to 0.03 eV (1.9%), a wider cell (where the site was the same) by 0.007 eV (0.5%), and more held layers by 0.07 eV (4.5%), where the percentages are of those energies' mean size.", "method": "Plane-wave PAW DFT in our DFT code. rev-vdW-DF2 made the structures and vibrations, from starts that learned potentials proposed, and r²SCAN+rVV10, optB88-vdW and RPBE are single points on those structures. optB88-vdW is close kin to rev-vdW-DF2, so their agreement shows little, and RPBE has no dispersion, so it binds large fragments too weakly. A star marks what is adsorbed. Each fragment is alone in its cell on a clean face, where a film that grows is crowded and rough. Energies are electronic, with no zero-point energy unless they say so. The slab is Al66Ti18, with its lowest 48 atoms held, in a cell of 1.40 nm² by 25 Å, with a dipole correction. Its k-mesh is 2×2 shifted for structures and 3×3 shifted for energies, which are extrapolated from a Gaussian smearing of 0.2 eV. Each energy had a search for lower electronic states. rev-vdW-DF2's also tested for a magnet, and the other methods have spin only where it found one. Wavenumbers are with the slab held still, so by the reduced mass the stretch of a bond to one of its atoms is too low, by up to about half where that atom is much the lighter. Reactants and products are each at their lowest found, and apart, from runs that aren't among those timed here. Atoms count as bonded within 1.22 times the sum of their covalent radii plus 0.1 Å, and hollows of different stacking aren't told apart.", "search": "The learned potential PET-MAD began 18 scans and 40 guesses with the bonds half made, and refined the lowest, which it also tried at 24 other places. Another learned potential climbed from 32 copies of the lowest tops. DFT tried 4 of the lowest paths, and a lower one may exist. Moves between sites and conformers are taken to be faster than the step. One calculator jumped between all these structures, which is the likely cause of any warning on its trajectory's energy.", "known_errors": ["Against 15 barriers of small molecules on Ru, Rh, Ir and NiAl, derived from measurements (three are those of functionals that match molecular beams, one of them RPBE), the mean absolute error was 0.41 eV (46% of the mean size) in rev-vdW-DF2, 0.50 (55%) in r²SCAN+rVV10, 0.35 (39%) in optB88-vdW and 0.16 (18%) in RPBE. On average rev-vdW-DF2 put the 7 from the gas 0.56 eV (77%) too low, the 5 splittings on the surface 0.29 eV (31%) too low and the 3 recombinations 0.28 eV (22%) too high. In rev-vdW-DF2, 29 differences between them of over 0.2 eV (0.87 on average) were 58% off, and 86% had the right sign. So rev-vdW-DF2 missed our pass mark (0.2 eV and 25%, with differences under 50% off and 85% right in sign). RPBE met it. Trends between faces are barely tested. No measured case had a halogen, a precursor or a large ligand, or was on Mo or a silicide.", "In all 26 whole reactions that were checked against tabulated enthalpies (of metal halides, carbonyls and RuO₄), all four methods put the way from the gaseous precursor to the film too far uphill, by a mean 1.6 to 1.9 eV a molecule (47% to 57% of the mean size). Their spread doesn't show this error, and how it's shared among the steps is unknown.", "A random 162 steps were searched again on PET-MAD alone, about three times as hard and from another seed. In rev-vdW-DF2 its top was over 0.1 eV lower (about 14% of a typical barrier) in 24, and that much higher in 11. Only 10 of the lower ones were converged saddles that lead to the products, and those were at most 0.5 eV lower.", "As a test of the program alone, VASP made r²SCAN+rVV10 single points on the same structures for 1099 steps of smaller fragments without spin. Its barriers differed from our DFT code's by a mean 0.004 eV (0.6% of their mean size), and by at most 0.03."], "outcome": "The top is a saddle that was converged on DFT's forces, with a negative curvature along its mode. DFT relaxations from its two sides gave the structures before and after it. Those could stop at 0.05 eV/Å, so either may be a shelf and no true minimum.", "top_above_the_reactants_eV": {"rev-vdW-DF2": 0.66, "r²SCAN+rVV10": 0.77, "optB88-vdW": 0.66, "RPBE": 0.58, "range": "0.19 eV, 28% of their mean size (0.11 eV without RPBE)"}, "reaction_energy_eV": {"rev-vdW-DF2": 0.44, "r²SCAN+rVV10": 0.63, "optB88-vdW": 0.45, "RPBE": 0.4, "range": "0.23 eV, 48% of their mean size (0.19 eV without RPBE)", "signs": "agree"}, "rates": {"about": "By transition-state theory, at kT/h over the highest in free energy of the top and the two sides, with no tunnelling, diffusion or count of equivalent paths. Where two fragments meet, a constant is per site, and is to be multiplied by both coverages. The adsorbate's atoms vibrate harmonically on a rigid slab, with imaginary modes and those under 50 cm⁻¹ raised to that, which understates the entropy of what is loosely bound.", "°C": [200, 300, 400], "forward": {"rev-vdW-DF2_zero_point_change_to_the_top_eV": -0.02, "rev-vdW-DF2_prefactor_over_the_top_at_300_°C_per_s": "1.0e+13", "log10_rate_constant_per_s": {"rev-vdW-DF2": [6.2, 7.4, 8.3], "r²SCAN+rVV10": [5.0, 6.4, 7.4], "optB88-vdW": [6.2, 7.4, 8.3], "RPBE": [7.1, 8.1, 8.9], "range": [2.1, 1.7, 1.5], "range_without_RPBE": [1.2, 1.0, 0.9]}}, "backward": {"rev-vdW-DF2_zero_point_change_to_the_top_eV": -0.01, "rev-vdW-DF2_prefactor_over_the_top_at_300_°C_per_s": "4.9e+12", "log10_rate_constant_per_s": {"rev-vdW-DF2": [10.4, 10.9, 11.1], "r²SCAN+rVV10": [11.3, 11.6, 11.7], "optB88-vdW": [10.5, 10.9, 11.2], "RPBE": [10.9, 11.2, 11.4], "range": [0.9, 0.7, 0.6], "range_without_RPBE": [0.9, 0.7, 0.6]}}}, "in_rev-vdW-DF2": {"apart": {"TiF3*": "Ti to 4 Al and 1 Ti; F to 1 Al (×3)", "TiF2*": "Ti to 4 Al and 1 Ti; F to 1 Al (×2)", "F*": "F to 2 Al"}, "along_the_path": {"before": {"eV_against_the_top_on_the_structures_mesh": -0.63, "parting_Ti1–F2_Å": 2.05, "bonded": "Ti to 4 Al and 1 Ti; F to 1 Al (×3)"}, "top": {"eV_against_the_top_on_the_structures_mesh": 0.0, "parting_Ti1–F2_Å": 3.12, "bonded": "Ti to 4 Al and 1 Ti; F to 2 Al; F to 1 Al (×2)"}, "after": {"eV_against_the_top_on_the_structures_mesh": -0.14, "parting_Ti1–F2_Å": 3.61, "bonded": "Ti to 4 Al and 1 Ti; F to 2 Al; F to 1 Al (×2)"}}, "at_the_top": {"bonds_to_the_slab_Å": {"Ti1–Ti(s)": [2.58], "Ti1–Al(s)": [2.75, 2.81, 2.85, 2.94], "F2–Al(s)": [1.78, 2.38], "F3–Al(s)": [1.93], "F4–Al(s)": [1.92]}, "own_bonds_Å": {"Ti1–F3": 1.97, "Ti1–F4": 1.96}, "bader_charge_e": -1.63, "bader_charges_e": {"Ti1": 1.02, "F2": -0.95, "F3": -0.85, "F4": -0.85}, "work_function_eV": {"clean": 4.3, "with_it": 4.38}, "d_band_centre_of_the_bonded_atoms_when_clean_eV": 1.23, "moment_of_the_cell_μB": 0.63, "largest_move_of_a_slab_atom_Å": 0.12, "wavenumbers_cm-1": "148i 100 110 126 142 168 196 259 267 433 444 503", "structure_Å": "Ti1 0.00 0.00 1.25; F2 -2.38 2.00 1.55; F3 1.15 1.47 1.86; F4 -1.37 -1.28 1.83; Ti(s) -0.10 0.10 -1.32; Al(s) 1.31 2.25 0.11; Al(s) -1.50 -2.07 0.09; Al(s) -1.47 2.24 0.03; Al(s) 1.30 -2.09 0.04; Al(s) -4.18 2.24 0.00"}}, "doubts": ["Some of these results are doubtful; see the notes after them."], "notes_on_the_results": {"doubts": ["TiF3* has a moment in r²SCAN+rVV10 that differs from rev-vdW-DF2's by over 2 μB, so that energy may include the slab's own magnetism."]}, "run_times": ["a search for a fragment's poses with the learned potential PET-MAD (88 atoms): 212 s on 16 vCPUs (AMD EPYC).", "a search for a step's saddles with the learned potential PET-MAD (88 atoms): 317 s on 16 vCPUs (AMD EPYC).", "rev-vdW-DF2 search for a saddle and its ends in our DFT code, with the learned potential PET-MAD choosing the steps, 2 runs (88 atoms): 382 to 689 s each on 16 vCPUs (AMD EPYC).", "rev-vdW-DF2 relaxation of a slab in our DFT code (84 atoms): 22 s on 16 vCPUs (AMD EPYC).", "rev-vdW-DF2 single point on a slab in our DFT code, with a search for lower electronic states, 3 runs (84 to 88 atoms): 16 to 228 s each on 16 vCPUs (AMD EPYC).", "r²SCAN+rVV10 single point on a slab in our DFT code, with a search for lower electronic states, 2 runs (84 to 88 atoms): 87 to 892 s each on 16 vCPUs (AMD EPYC).", "optB88-vdW single point on a slab in our DFT code, with a search for lower electronic states, 2 runs (84 to 88 atoms): 23 to 133 s each on 16 vCPUs (AMD EPYC).", "RPBE single point on a slab in our DFT code, with a search for lower electronic states, 2 runs (84 to 88 atoms): 21 to 101 s each on 16 vCPUs (AMD EPYC).", "searches for saddles and their ends with a learned potential, and not DFT (88 atoms): 26 s on one shared H100.", "rev-vdW-DF2 force constants of an adsorbate by finite differences in our DFT code (88 atoms): 508 s on 16 vCPUs (AMD EPYC)."]}